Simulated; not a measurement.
{"formula": "K2Mg(NH2)4", "space_group": "P2_1/c", "property": "relaxed structure and formation energy", "method": {"name": "r²SCAN", "program": "dft", "known_error": "On compounds other than oxides and halides in our tests, it missed measured formation enthalpies by 0.06 eV per atom and volumes by 1.6% on average. Its competing phases and elements may have used one too. Put on one zero, their energies agreed within 0.13 meV per atom in nine of ten, but about one magnetic run in fifty ended in another state."}, "notes": ["The hull is built from a list of measured and predicted phases of these elements, in the same method. Most of those were relaxed by a learned potential and then loosely by DFT, which in a few left the potential's cell as it was.", "The formation energy leaves out zero-point energy, which matters with so much hydrogen, and in our tests those of compounds rich in N–H bonds lay 0.06 to 0.19 eV per atom below their measured enthalpies.", "A label such as K1 counts that element's sites, in the structure's order.", "The formation energy is relative to bcc K, hcp Mg, N₂ molecules and H₂ molecules.", "Our list of phases has no other structure of this formula, so none was compared.", "The gap in r²SCAN is typically 20 to 30% too narrow, by our tests."], "structure": {"cell": {"a": 7.34, "b": 6.941, "c": 13.411, "beta": 104.22}, "sites": [["K", "4e", 0.0867, 0.1328, 0.3935], ["K", "4e", 0.4116, 0.6531, 0.1035], ["Mg", "4e", 0.2052, 0.2048, 0.1528], ["N", "4e", 0.0666, 0.7264, 0.4418], ["N", "4e", 0.2704, 0.5385, 0.7422], ["N", "4e", 0.2323, 0.0553, 0.7464], ["N", "4e", 0.3865, 0.2437, 0.0555], ["H", "4e", 0.1029, 0.6082, 0.4877], ["H", "4e", 0.192, 0.657, 0.7476], ["H", "4e", 0.1637, 0.7248, 0.3988], ["H", "4e", 0.134, 0.0196, 0.7853], ["H", "4e", 0.402, 0.5945, 0.7541], ["H", "4e", 0.3841, 0.119, 0.0145], ["H", "4e", 0.3527, 0.005, 0.7943], ["H", "4e", 0.4774, 0.75, 0.4022]], "relaxed_in": "r²SCAN", "before_relaxation": {"source": "a calculated one from the Materials Project", "space_group": "P2_1/c", "cell": {"a": 7.493, "b": 7.229, "c": 13.63, "beta": 104.42}, "sites": [["K", "4e", 0.073, 0.1259, 0.3912], ["K", "4e", 0.4138, 0.6467, 0.1022], ["Mg", "4e", 0.2061, 0.2129, 0.1518], ["N", "4e", 0.0623, 0.7396, 0.4426], ["N", "4e", 0.2462, 0.5318, 0.7326], ["N", "4e", 0.2536, 0.0556, 0.7462], ["N", "4e", 0.3801, 0.2481, 0.0523], ["H", "4e", 0.0834, 0.6274, 0.4908], ["H", "4e", 0.1547, 0.6227, 0.7505], ["H", "4e", 0.1623, 0.7222, 0.4036], ["H", "4e", 0.1668, 0.0216, 0.7909], ["H", "4e", 0.3665, 0.6056, 0.7478], ["H", "4e", 0.3715, 0.1276, 0.0112], ["H", "4e", 0.3789, 0.0118, 0.7897], ["H", "4e", 0.4853, 0.7446, 0.4052]]}}, "values": {"formation_energy_eV_per_atom": -0.515, "energy_above_hull_meV_per_atom": 0, "cohesive_energy_eV_per_atom": 3.27, "band_gap_eV": 3.07, "gap_is_direct": true, "least_direct_gap_eV": 3.07, "density_g_per_cm3": 1.67, "volume_Å3_per_atom": 11.04, "magnetic_order": "none", "dimensions_of_bonding": 3, "is_polar": false, "nearest_neighbours_Å": {"N–H": 1.02, "Mg–N": 2.06, "K–N": 2.82}, "neighbours": {"K1": "7 N at 2.82 to 3.61 Å [1 more N at 4.18 Å]", "K2": "7 N at 2.91 to 3.52 Å [1 more N at 4.15 Å]", "Mg": "4 N at 2.06 to 2.10 Å [MgN₄ tetrahedron, angles 104 to 118°]", "N1 and N4": "2 H at 1.02 Å (103° apart), 1 Mg at 2.09 to 2.10 Å and 3 K at 2.82 to 3.02 Å", "N2": "2 H at 1.02 Å (102° apart), 1 Mg at 2.06 Å and 4 K (3 at 2.95 to 3.17 and 1 at 3.61 Å)", "N3": "2 H at 1.02 Å (102° apart), 1 Mg at 2.07 Å and 4 K at 2.92 to 3.52 Å", "H1, H2, H3, H4 and H7": "1 N at 1.02 Å, facing 1 N at 2.78 to 2.93 Å (N–H···N 125 to 143°, beyond van der Waals contact)", "H5 and H8": "1 N at 1.02 Å, facing 1 N at 2.70 to 2.73 Å (N–H···N 138 to 150°)", "H6": "1 N at 1.02 Å"}, "shortest_distances_of_other_pairs_Å": {"K–Mg": 3.55, "K–K": 3.67}, "lowest_mixture_of_other_formulas": [{"formula": "KNH2", "space_group": "P2_1/m", "share_of_atoms": 0.533, "formation_energy_eV_per_atom": -0.421, "structure_is_from": "the Materials Project"}, {"formula": "Mg(NH2)2", "space_group": "I4_1/acd", "share_of_atoms": 0.467, "formation_energy_eV_per_atom": -0.589}], "energy_above_that_mixture_meV_per_atom": -16}, "measured": ["Measured on K2Mg(NH2)4 (orthorhombic): density 1.6 g/cm³ (single crystal, direct density measurement).", "Measured on K2Mg(NH2)4 (orthorhombic): density 1.62 g/cm³ (single crystal, X-ray density, X-ray diffraction)."], "notes_on_the_results": {"notes": ["DFT reaches this structure both by itself and after a learned potential has taken the relaxation's first steps. No distortion of lower symmetry was looked for, except any that an order of spins or orbitals brings, so the crystal may be unstable against one.", "The relaxed crystal is itself among the listed phases, one from the Materials Project, and the Materials Project or the COD lists a sample in its space group.", "No moments survive from a start with parallel spins.", "The band gap is direct, at Γ."]}, "run_times": {"relaxation_and_ground_state": ["The learned potential PET-MAD, first guess at the structure, which DFT may not use (60 atoms): 26 s on 4 vCPUs (AMD EPYC).", "r²SCAN single point, 3 runs (60 atoms): from 11 s (12 k-points, spin-polarised) to 19 s (60 k-points) on 16 vCPUs (AMD EPYC), summing to 46 s.", "r²SCAN relaxation, 2 runs (60 atoms): 15 s (12 k-points, 8 steps) and 25 s (18 k-points, 12 steps) on 16 vCPUs (AMD EPYC).", "r²SCAN single point with band energies, 2 runs (60 atoms, 18 k-points): 15 s (bands at 21 k-points) and 25 s (bands at 66 k-points) on 16 vCPUs (AMD EPYC).", "Together these used 35 vCPU-minutes."]}}